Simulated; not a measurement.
{"formula": "PbFe(SeO4)2", "space_group": "C2/m", "property": "magnetic ordering temperature, exchange couplings and magnons", "method": {"name": "r²SCAN+U (U = 2.5 eV on Fe) fit to collinear orders' energies, with a classical Monte Carlo", "program": "The DFT code and UppASD 6.0.2", "known_error": "On oxides and fluorides with a U it was mostly too low, and came within a quarter of the measured ordering temperature for 7 of 9 in our first test but only 1 of 11 in a second, where it gave 0.1 to 2 times the measured one, and it was far too high for a ferromagnetic iodide."}, "notes": ["These values belong to the calculated collinear order, which may well not be the real one, and another order would have others.", "The couplings are from the energies of collinear orders, with the relaxed crystal held. 10 runs were made, in cells of up to 24 atoms. The k-meshes have 30 to 36 points.", "They are fitted to E = −Σ J e·e over pairs of unit vectors, so a positive J favours parallel spins. There are 5 couplings, out to 9.4 Å, which take in those of longer bonds. The fit has no separate term for 3 bonds within that reach, the shortest at 8.35 Å, so their couplings are either missing or taken in by others. They have as many terms as there are energies, so nothing tests the fit.", "The model leaves out anisotropy, which can hold a collinear order against a small gain.", "The Curie–Weiss temperature is much rougher than an ordering temperature, and can have the wrong sign where couplings compete.", "A coupling's neighbours are the number of such pairs that an atom of its first site has, on average.", "With the same couplings, quantum spins S would have mean-field and Curie–Weiss temperatures (S + 1)/S times as large as these classical ones.", "With a U the couplings and magnons may still be too strong. Classical spins order too low, which can hide that in the temperature.", "The values leave out spin–orbit coupling.", "The remaining notes are on the crystal's structure and ground state.", "In our tests on oxides, the gap in r²SCAN with a U missed measured ones by 0.5 eV on average, and was about as often too wide as too narrow.", "With spin–orbit coupling a gap in r²SCAN+U is usually too narrow, so it needn't be nearer the real one than the gap without.", "r²SCAN+U can choose the wrong magnetic order, or give one to a crystal that really has none."], "caution": "Some of these results are doubtful; see the notes after them.", "values": {"neel_temperature_K": null, "mean_field_temperature_K": null, "curie_weiss_temperature_K": 0.2, "model_keeps_the_order": false, "magnon_bandwidth_meV": null, "mean_spins_with_what_they_induce_μB": {"Fe": 4.0}, "chief_couplings": [{"pair": "Fe–Fe", "distance_Å": 5.03, "neighbours": 4, "spins": "half opposed", "J_meV": 0.58}, {"pair": "Fe–Fe", "distance_Å": 5.61, "neighbours": 2, "spins": "opposed", "J_meV": -1.1}, {"pair": "Fe–Fe", "distance_Å": 7.54, "neighbours": 2, "spins": "parallel", "J_meV": 0.0}, {"pair": "Fe–Fe", "distance_Å": 8.8, "neighbours": 4, "spins": "half opposed", "J_meV": -0.01}, {"pair": "Fe–Fe", "distance_Å": 9.4, "neighbours": 4, "spins": "opposed", "J_meV": -0.01}]}, "structure": {"cell": {"a": 8.346, "b": 5.61, "c": 7.545, "beta": 94.3}, "sites": [["Pb", "2a", 0, 0, 0], ["Fe", "2c", 0, 0, 0.5], ["Se", "4i", 0.3704, 0, 0.7185], ["O", "4i", 0.2432, 0, 0.5436], ["O", "4i", 0.2935, 0, 0.9127], ["O", "8j", 0.016, 0.257, 0.2872]], "relaxed_in": "r²SCAN+U (U = 2.5 eV on Fe)", "starting_structure": "a calculated one, made by putting other elements into a structure from the Materials Project or the Crystallography Open Database and relaxing it with the learned potential PET-OMat"}, "ground_state": {"method": "r²SCAN+U", "program": "dft", "energy_above_hull_meV_per_atom": 54, "magnetic_order": "antiferromagnetic"}, "notes_on_the_results": {"notes": ["All of one atom's couplings add up to: Fe +2.23 meV. In such a sum each counts as positive where it favours this order. In the model, parallel spins lie 1.1 meV per spin above this order, with the structure held.", "Cooled in UppASD, the model ends in a spiral or canted state, 0.15 meV per spin below this order. That gain is 11.6% of the cooled state's energy. In that state the Fe–Fe pairs at 5.03 Å that are opposed in this order have a mean cosine of +0.23, and the Fe–Fe pairs at 5.03 Å that are parallel in this order have a mean cosine of +0.31.", "In a classical Monte Carlo (UppASD) the cooled state orders at 2.6 K, against 9.7 K in mean field. Since that state isn't the collinear order that was calculated, neither of its temperatures is given as a value. In one direction its order has next to no stiffness, since its layers or chains are hardly coupled or since couplings cancel, and a lone layer or chain of such spins never quite orders. So the Monte Carlo's figure is only an estimate: the temperature at which the order spreads across the finite sample that was simulated, or across one of its layers. Whether and where the real crystal orders would depend on its anisotropy and on quantum fluctuations, which are left out."]}, "run_times": {"this_property": ["r²SCAN+U single point, 8 runs (24 atoms, spin-polarised): from 11 s (32 k-points) to 20 s (36 k-points) on 16 vCPUs, summing to 2.0 min.", "r²SCAN+U single point, 2 runs (24 atoms, 30 k-points, spin-polarised): 38 to 51 s each on 4 vCPUs (Intel Xeon).", "UppASD, classical Heisenberg Monte Carlo temperature scan with the model's ground state (2 spins and 16 couplings per cell, supercells of some thousands of spins): 52 s on 16 vCPUs (AMD EPYC).", "Together these used 52 vCPU-minutes."]}}